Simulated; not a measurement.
{"formula": "TlMo2O2Cl7", "space_group": "Pmmn", "property": "effective masses", "method": {"name": "r²SCAN+U+rVV10 without spin–orbit coupling or phonons, as the bare bands' conductivity masses, averaged over each edge's carriers at 300 K", "program": "The DFT code and BoltzTraP2 26.3.1"}, "notes": ["The layers lie in the ab plane.", "A carrier's mass is the harmonic mean over directions.", "The distance to the next band is the least at one k-point, among the states within 0.1 eV of the edge.", "The masses are averaged over magnetic domains.", "Spin–orbit coupling on its heavy atoms can change the masses markedly.", "The moments are held in their order, which a real crystal may have lost at 300 K. Another order, even of nearly the same energy, can halve or double a heavy mass.", "Values are capped at 50 mₑ. A heavier mass is only rough, and the interpolation's noise can make it far too light.", "These masses can depend strongly on the U, and with the same U two codes differed by a quarter in one of our tests. Real carriers in such a crystal may hop as small polarons, which are left out.", "The remaining notes are on the crystal's structure and ground state.", "r²SCAN+U+rVV10 can choose the wrong magnetic order, or give one to a crystal that really has none.", "A U can give moments to a compound with one d electron that really has none, as it does the metal SrVO₃, and VO₂, whose ions really pair."], "caution": "Some of these results are doubtful; see the notes after them.", "structure": {"origin_choice": 2, "cell": {"a": 6.894, "b": 9.517, "c": 8.813}, "sites": [["Tl", "2a", 0.25, 0.25, 0.0502], ["Mo", "4e", 0.25, 0.5659, 0.6777], ["O", "4e", 0.25, 0.0075, 0.5076], ["Cl", "2b", 0.25, 0.75, 0.9076], ["Cl", "4f", 0.5097, 0.25, 0.3996], ["Cl", "8g", 0.0085, 0.0559, 0.8061]], "relaxed_in": "r²SCAN+U+rVV10 (U = 2.7 eV on Mo)", "starting_structure": "a calculated one from the Materials Project"}, "values": {"electron_mass_mₑ": 17, "electron_masses_by_direction_mₑ": {"along b": 6.3, "along c": "over 50", "along a": "over 50"}, "electron_mass_within_layers_mₑ": 12, "electron_density_of_states_mass_mₑ": 13, "effective_density_of_conduction_states_at_300_K_per_cm3": 1.2e+21, "distance_to_the_next_conduction_band_of_its_spin_eV": 0.0, "hole_mass_mₑ": 8.1, "hole_masses_by_direction_mₑ": {"along b": 2.8, "along a": "over 50", "along c": "over 50"}, "hole_mass_within_layers_mₑ": 5.4, "hole_density_of_states_mass_mₑ": 7.5, "effective_density_of_valence_states_at_300_K_per_cm3": 5.2e+20, "distance_to_the_next_valence_band_of_its_spin_eV": 0.11}, "ground_state": {"method": "r²SCAN+U+rVV10", "program": "dft", "energy_above_hull_meV_per_atom": 34, "magnetic_order": "antiferromagnetic"}, "notes_on_the_results": {"notes": ["Electrons: 6.34 mₑ along b, 76 along c and 100 along a, with a harmonic mean of 16.6. Within the layers the mass runs from 6.34 mₑ along b to 100 along a, with a harmonic mean of 11.9, or 11.3 with the heavier counted as 50. Their density-of-states mass, with all bands and valleys, is 13.4 mₑ. At the edge's own wavevector, the next band of its spin lies 0.03 eV higher. Among the states within 0.1 eV of the edge, that vertical distance falls to zero.", "Holes: 2.84 mₑ along b, 53 along a and 880 along c, with a harmonic mean of 8.07. Within the layers the mass runs from 2.84 mₑ along b to 53 along a, with a harmonic mean of 5.39, or 5.38 with the heavier counted as 50. Their density-of-states mass, with all bands and valleys, is 7.50 mₑ. At the edge's own wavevector, the next band of its spin lies 0.30 eV lower. Among the states within 0.1 eV of the edge, that vertical distance falls to about 0.11 eV.", "The magnetic cell is twice as large as the crystal's primitive cell. That folds the bands, so the next band can be the same one, brought from another wavevector.", "The remaining notes are on the crystal's structure and ground state.", "The gap in r²SCAN+U+rVV10 may be too narrow, but a U on Mo or W can also open a gap in a crystal that is really a metal."], "on_the_method": {"known_error": "We have no test on magnets or on bands as narrow as its electrons' and holes', whose masses depend strongly on the functional and the U, and whose real carriers often hop as small polarons."}}, "run_times": {"this_property": ["r²SCAN+U+rVV10 single point with band energies, 8 runs (48 atoms, 36 k-points, spin-polarised): from 30 s (bands at 2 k-points) to 5.6 min (bands at 160 k-points) on 16 vCPUs (AMD EPYC), summing to 29 min.", "BoltzTraP2, band interpolation and Boltzmann transport (48 atoms, 30 bands, 262 irreducible k-points): 5 s on 4 vCPUs (AMD EPYC).", "Together these used 7.8 vCPU-hours."]}}